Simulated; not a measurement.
{"material": "amorphous SiO₂/largely crystalline HfO₂ with an oxide layer of Nb, at 10.9×10¹⁴ cations/cm²", "family": "thinner and thicker dipole layers between amorphous silica and largely crystalline hafnia", "design": {"dopant": "Nb", "codopant": null, "share": 50, "cations": 12}, "added_cations_1e14_per_cm2": {"Nb": 10.88}, "method": "Learned potentials made this structure. NEP89 quenched the two films, and PET-MAD relaxed them, and then, with every mass set to 25 u, melted the middle of the stack at 5000 K, held it at 3200 K for 4.5 ps, cooled it to 1400 K in 9 ps and then to 100 K, and relaxed it. r²SCAN at 500 eV (PAW, Γ point, dipole correction) then relaxed it for up to 12 steps, towards 0.12 eV/Å. Atoms tagged 0 stayed where the potentials put them, and those tagged 2 moved as one body. The undoped stacks' and crystalline oxides' values were calculated beforehand in the DFT code, with the same PAW files. A threshold shift is the vacuum step of a blank, which is the same stack with a layer of HfO₂, less this stack's. The blank's layer has as many cations as this one. What HSE06 adds to the blank is taken from a blank with eight. No cell was tested for whether bonds still join the silica to the hafnia.", "check_against_measurements": "At this dose the method failed its check. With La, Al and Y, mean shifts from the blank were 0.37 V off, where predicting no shift gives 0.29, though the three came out in the measured order. From the stack with no layer, which wasn't the check's zero, they were 0.20 V off. The measured values were interpolated or scaled from other doses, and the other elements and quantities are unchecked at this one. No measured shift was compared for Nb.", "limits": "There is no silicon channel, gate metal or fixed charge, and the layer was put at the interface by hand. The potentials have no explicit long-range electrostatics. PET-MAD's energies favour large dipoles more than r²SCAN's do, so it probably exaggerates differences between layers. The slab's free faces can set its gap. The melt's height is fixed by an assumed volume for each oxide, which the added thickness mostly repeats.", "note": "This is one small glass. Its step scatters from glass to glass by 0.6 to 1.2 V, depending on the layer, so only the mean of many is a prediction. A state's shares are as the DFT code divides it among the atoms, and another division would give other shares.", "zero_of_the_shifts": "The blank only adds HfO₂ to HfO₂, which should shift nothing, yet its vacuum step lies 0.41 ± 0.05 V from that of the stack with no layer, for an unknown cause. So the zero of these shifts is unsure by about that much, and those from the blank were mostly more negative than the measured ones.", "threshold_shift_of_all_cells_V": {"mean": -0.447, "standard_error": 0.063, "cells": 127, "mean_from_the_stack_with_no_layer": -0.03}, "r2SCAN": {"vacuum_step_hafnia_less_silica_eV": -1.49, "slab_gap_eV": 3.168, "highest_filled_state_shares": {"O": 0.95, "Si": 0.0, "Hf": 0.05, "Nb": 0.01}, "lowest_empty_state_shares": {"O": 0.32, "Si": 0.0, "Hf": 0.03, "Nb": 0.64}, "threshold_shift_V": 0.406, "largest_force_left_eV_per_angstrom": 0.068, "dopants": {"Nb": {"effective_coordination_number": 5.02, "oxygen_bond_angstrom": 1.946, "share_of_its_oxygens_on_Si": 0.09, "share_of_its_oxygens_on_Hf": 0.67}}, "Si_O_Si_bridges": 46, "oxygens_on_one_Si": 4, "O_O_bonds": 0}, "structure_from_the_learned_potentials": {"cell_angstrom": [10.5, 10.5, 32.0], "elements": "O O O Si O O Si O O Si Si Si O O Si Si O Si O Si O Si Si Si O O Si O Si O O O Si Si O O Si O O Si O O Si O O O O O O O O O O Si O Si Si O O Si O O O O O O O O Si O O O O O O O Hf Hf Hf Hf Hf Hf O Hf O Hf O O O O Hf O Hf O O O Hf O O Hf O O O O O O Hf Hf O O O O Hf Hf O O O O O O O O O O Hf O O O O O Hf Hf Hf Hf O Hf O Hf O O O O O Hf O O O Nb Nb O Nb O Nb Nb O O Nb Nb O Nb O O O O O O O O O O O O O Nb Nb O O Nb O O O O O O Nb O", "tags": "100100001000001110111101111100100010100001000010111100110001100001110101211222212111111212221122221122111111212121212111212221212211222212121221111111111111111111111111111111111111111111", "positions_angstrom": [[1.186, 0.442, 12.888], [1.394, 6.51, 7.705], [8.62, 4.161, 5.447], [0.595, 6.352, 11.232], [8.257, 10.079, 8.987], [5.277, 7.773, 5.919], [3.845, 8.242, 6.487], [9.301, 0.424, 6.886], [4.896, 8.427, 10.374], [4.896, 7.31, 9.198], [1.675, 0.043, 9.073], [8.517, 4.153, 8.575], [9.757, 8.275, 7.619], [2.667, 0.768, 8.036], [8.321, 9.996, 10.607], [7.04, 2.295, 11.3], [5.75, 2.396, 12.272], [6.628, 7.547, 6.773], [4.392, 5.912, 9.849], [2.588, 0.342, 12.104], [4.073, 2.225, 10.206], [7.242, 7.674, 12.482], [4.367, 3.67, 6.49], [4.4, 8.303, 11.924], [9.844, 10.129, 11.191], [9.958, 5.335, 11.802], [8.424, 4.967, 11.467], [0.976, 7.337, 12.457], [2.022, 5.938, 6.322], [6.277, 7.185, 8.34], [7.775, 8.594, 11.237], [3.202, 4.806, 6.356], [3.911, 0.792, 7.025], [8.727, 9.536, 7.536], [6.538, 2.662, 9.783], [3.847, 7.892, 8.091], [10.202, 10.388, 12.754], [3.892, 2.138, 6.067], [4.679, 3.568, 8.079], [0.535, 7.675, 8.425], [0.061, 2.708, 6.616], [8.09, 3.415, 11.842], [7.195, 4.681, 6.118], [7.486, 8.92, 6.705], [1.434, 8.998, 8.669], [0.747, 5.16, 5.605], [9.126, 10.046, 16.159], [3.81, 9.864, 6.244], [0.075, 7.13, 9.898], [7.503, 0.756, 11.204], [5.723, 8.102, 12.795], [3.256, 1.737, 12.555], [7.202, 4.192, 7.656], [10.064, 4.243, 6.267], [7.454, 6.097, 12.137], [3.454, 5.614, 11.16], [5.148, 2.332, 9.008], [7.341, 6.294, 6.056], [0.371, 0.977, 8.872], [4.248, 2.697, 11.753], [2.246, 0.161, 10.55], [2.702, 7.331, 5.733], [9.688, 4.899, 7.718], [8.979, 2.593, 8.692], [5.714, 4.137, 5.64], [1.892, 5.475, 10.785], [3.938, 4.271, 11.899], [8.243, 5.031, 9.873], [9.943, 1.676, 7.74], [3.594, 6.914, 12.114], [5.21, 1.019, 8.021], [3.564, 9.582, 12.426], [9.966, 0.81, 26.553], [6.72, 7.172, 19.049], [9.922, 7.539, 22.87], [1.217, 3.204, 24.537], [2.97, 4.621, 25.018], [1.217, 1.958, 26.125], [8.223, 7.203, 26.128], [3.044, 9.903, 16.648], [6.469, 4.622, 25.017], [8.185, 1.022, 22.424], [10.142, 9.097, 13.742], [8.201, 6.52, 22.508], [5.122, 5.52, 20.884], [1.237, 1.357, 22.607], [6.414, 4.918, 22.885], [8.228, 8.452, 24.545], [0.15, 7.844, 16.026], [1.219, 5.731, 24.737], [9.97, 9.867, 25.031], [1.221, 8.453, 24.544], [5.604, 1.379, 15.996], [8.17, 2.535, 20.438], [9.973, 8.499, 26.507], [2.968, 8.501, 26.501], [8.218, 1.956, 26.123], [2.967, 3.254, 26.493], [2.957, 2.255, 22.655], [4.471, 1.271, 19.103], [9.968, 3.252, 26.498], [4.718, 0.483, 24.734], [8.076, 5.134, 20.945], [5.057, 2.653, 17.649], [6.584, 7.527, 22.645], [4.057, 7.765, 21.503], [4.915, 6.488, 22.733], [0.652, 6.34, 19.031], [4.72, 5.735, 24.73], [6.425, 0.37, 19.469], [6.466, 3.252, 26.489], [2.937, 10.17, 22.907], [2.967, 9.869, 25.027], [2.999, 9.358, 20.948], [2.973, 6.058, 26.546], [6.469, 0.004, 22.982], [8.221, 0.479, 24.738], [6.515, 2.392, 22.324], [0.823, 5.456, 20.856], [8.803, 10.47, 20.825], [2.968, 0.813, 26.549], [6.691, 4.296, 19.006], [1.216, 0.481, 24.74], [4.716, 3.209, 24.534], [6.468, 9.87, 25.026], [6.256, 3.236, 15.523], [6.47, 6.059, 26.545], [4.337, 0.419, 20.972], [8.224, 3.204, 24.536], [8.221, 5.732, 24.734], [1.156, 6.389, 22.623], [4.736, 1.312, 22.69], [4.717, 1.959, 26.119], [4.722, 7.205, 26.124], [9.969, 6.057, 26.55], [9.97, 4.619, 25.022], [6.582, 0.21, 14.705], [1.22, 7.204, 26.129], [6.719, 8.623, 16.596], [6.471, 8.501, 26.498], [2.976, 5.614, 23.001], [4.72, 8.457, 24.542], [6.466, 0.812, 26.547], [9.896, 3.864, 21.087], [3.729, 0.906, 15.584], [2.615, 6.996, 19.472], [8.379, 9.579, 18.467], [5.786, 4.292, 16.957], [1.104, 7.876, 14.337], [9.865, 2.278, 22.524], [8.137, 1.115, 18.986], [4.74, 8.645, 19.262], [6.474, 9.038, 18.277], [3.095, 6.133, 16.46], [2.626, 2.214, 18.518], [0.307, 8.546, 19.302], [1.278, 1.229, 19.237], [8.171, 9.8, 14.634], [10.048, 1.321, 18.523], [10.035, 8.91, 21.326], [7.457, 1.552, 17.38], [8.786, 7.657, 20.791], [2.839, 10.329, 19.013], [4.507, 5.646, 18.082], [8.959, 0.658, 13.479], [9.97, 10.185, 22.937], [5.011, 10.439, 17.481], [9.992, 4.963, 22.88], [2.108, 6.303, 14.851], [2.29, 9.128, 14.819], [1.382, 8.148, 21.599], [9.714, 4.751, 19.082], [4.967, 2.856, 20.383], [8.032, 5.745, 18.683], [6.378, 3.866, 21.011], [9.398, 7.024, 18.032], [1.201, 0.105, 20.936], [4.437, 6.818, 19.573], [1.66, 5.551, 17.516], [3.525, 7.909, 16.755], [7.907, 8.055, 13.907], [1.097, 10.09, 17.249], [0.941, 2.567, 20.6], [7.416, 5.378, 16.952], [10.076, 8.952, 17.477], [4.448, 5.032, 15.744]]}, "structure_after_r2SCAN": {"cell_angstrom": [10.5, 10.5, 32.0], "elements": "O O O Si O O Si O O Si Si Si O O Si Si O Si O Si O Si Si Si O O Si O Si O O O Si Si O O Si O O Si O O Si O O O O O O O O O O Si O Si Si O O Si O O O O O O O O Si O O O O O O O Hf Hf Hf Hf Hf Hf O Hf O Hf O O O O Hf O Hf O O O Hf O O Hf O O O O O O Hf Hf O O O O Hf Hf O O O O O O O O O O Hf O O O O O Hf Hf Hf Hf O Hf O Hf O O O O O Hf O O O Nb Nb O Nb O Nb Nb O O Nb Nb O Nb O O O O O O O O O O O O O Nb Nb O O Nb O O O O O O Nb O", "tags": "100100001000001110111101111100100010100001000010111100110001100001110101211222212111111212221122221122111111212121212111212221212211222212121221111111111111111111111111111111111111111111", "positions_angstrom": [[1.226, 0.331, 12.938], [1.394, 6.51, 7.705], [8.62, 4.161, 5.447], [0.602, 6.258, 11.201], [8.257, 10.079, 8.987], [5.277, 7.773, 5.919], [3.845, 8.242, 6.487], [9.301, 0.424, 6.886], [4.892, 8.413, 10.385], [4.896, 7.31, 9.198], [1.675, 0.043, 9.073], [8.517, 4.153, 8.575], [9.757, 8.275, 7.619], [2.667, 0.768, 8.036], [8.339, 9.947, 10.618], [7.039, 2.238, 11.294], [5.744, 2.329, 12.255], [6.628, 7.547, 6.773], [4.405, 5.903, 9.84], [2.604, 0.294, 12.115], [4.067, 2.22, 10.198], [7.249, 7.603, 12.455], [4.367, 3.67, 6.49], [4.412, 8.264, 11.938], [9.852, 10.024, 11.251], [9.959, 5.232, 11.738], [8.411, 4.905, 11.45], [0.97, 7.148, 12.497], [2.022, 5.938, 6.322], [6.277, 7.185, 8.34], [7.762, 8.539, 11.213], [3.202, 4.806, 6.356], [3.911, 0.792, 7.025], [8.727, 9.536, 7.536], [6.545, 2.613, 9.78], [3.847, 7.892, 8.091], [10.258, 10.239, 12.816], [3.892, 2.138, 6.067], [4.679, 3.568, 8.079], [0.535, 7.675, 8.425], [0.061, 2.708, 6.616], [8.085, 3.36, 11.833], [7.195, 4.681, 6.118], [7.486, 8.92, 6.705], [1.434, 8.998, 8.669], [0.747, 5.16, 5.605], [9.084, 9.549, 16.327], [3.81, 9.864, 6.244], [0.1, 7.107, 9.902], [7.543, 0.712, 11.234], [5.741, 8.043, 12.802], [3.246, 1.707, 12.552], [7.202, 4.192, 7.656], [10.064, 4.243, 6.267], [7.436, 6.027, 12.112], [3.469, 5.58, 11.143], [5.148, 2.332, 9.008], [7.341, 6.294, 6.056], [0.371, 0.977, 8.872], [4.246, 2.664, 11.75], [2.24, 0.133, 10.56], [2.702, 7.331, 5.733], [9.688, 4.899, 7.718], [8.979, 2.593, 8.692], [5.714, 4.137, 5.64], [1.914, 5.414, 10.742], [3.961, 4.245, 11.896], [8.205, 5.015, 9.865], [9.943, 1.676, 7.74], [3.591, 6.88, 12.102], [5.21, 1.019, 8.021], [3.588, 9.547, 12.45], [9.926, 0.018, 26.731], [6.675, 6.527, 19.243], [9.91, 6.858, 23.031], [1.177, 2.411, 24.715], [2.93, 3.828, 25.196], [1.177, 1.166, 26.303], [8.183, 6.41, 26.306], [3.002, 9.312, 16.871], [6.429, 3.83, 25.196], [8.143, 0.292, 22.664], [10.236, 8.945, 13.802], [8.19, 5.85, 22.714], [5.108, 4.84, 21.023], [1.161, 0.685, 22.793], [6.326, 4.101, 23.042], [8.188, 7.66, 24.724], [-0.021, 7.36, 16.016], [1.179, 4.939, 24.916], [9.93, 9.075, 25.209], [1.181, 7.66, 24.723], [5.557, 0.796, 16.216], [8.119, 1.966, 20.562], [9.933, 7.707, 26.686], [2.928, 7.709, 26.679], [8.178, 1.164, 26.301], [2.927, 2.461, 26.671], [2.913, 1.513, 22.862], [4.439, 0.647, 19.308], [9.928, 2.46, 26.676], [4.678, -0.31, 24.912], [8.049, 4.497, 21.137], [4.984, 2.067, 17.853], [6.518, 6.731, 22.929], [4.019, 7.043, 21.706], [4.847, 5.711, 22.896], [0.627, 5.728, 19.192], [4.68, 4.943, 24.908], [6.413, -0.242, 19.671], [6.426, 2.46, 26.667], [2.969, 9.415, 23.088], [2.927, 9.077, 25.205], [2.99, 8.65, 21.12], [2.933, 5.266, 26.724], [6.433, -0.758, 23.177], [8.181, -0.313, 24.917], [6.495, 1.611, 22.46], [0.769, 4.813, 21.022], [8.8, 9.856, 21.012], [2.928, 0.02, 26.727], [6.662, 3.675, 19.155], [1.176, -0.312, 24.918], [4.676, 2.416, 24.713], [6.428, 9.078, 25.205], [6.162, 2.653, 15.696], [6.43, 5.266, 26.724], [4.296, -0.243, 21.139], [8.184, 2.411, 24.715], [8.181, 4.94, 24.912], [1.124, 5.698, 22.805], [4.684, 0.551, 22.903], [4.677, 1.166, 26.297], [4.682, 6.413, 26.303], [9.929, 5.265, 26.729], [9.93, 3.826, 25.201], [6.63, -0.208, 14.865], [1.18, 6.412, 26.307], [6.602, 7.973, 16.843], [6.431, 7.708, 26.676], [2.921, 4.854, 23.18], [4.68, 7.665, 24.72], [6.426, 0.02, 26.725], [9.858, 3.21, 21.246], [3.686, 0.327, 15.82], [2.582, 6.364, 19.653], [8.351, 8.965, 18.629], [5.695, 3.705, 17.135], [1.043, 7.504, 14.416], [9.79, 1.599, 22.699], [8.116, 0.511, 19.156], [4.689, 8.003, 19.492], [6.419, 8.412, 18.5], [3.019, 5.586, 16.501], [2.56, 1.582, 18.754], [0.244, 7.886, 19.498], [1.238, 0.546, 19.425], [8.308, 9.583, 14.688], [10.004, 0.737, 18.71], [10.007, 8.238, 21.483], [7.403, 0.963, 17.571], [8.651, 7.081, 21.024], [2.811, 9.684, 19.168], [4.454, 5.068, 18.198], [9.035, 0.506, 13.592], [9.952, 9.476, 23.12], [4.977, 9.833, 17.698], [9.956, 4.266, 23.06], [2.066, 5.922, 14.909], [2.263, 8.675, 14.97], [1.359, 7.461, 21.775], [9.671, 4.144, 19.232], [4.929, 2.226, 20.571], [7.974, 5.096, 18.839], [6.378, 3.155, 21.199], [9.378, 6.418, 18.16], [1.206, -0.567, 21.123], [4.414, 6.152, 19.745], [1.593, 5.052, 17.591], [3.496, 7.343, 16.877], [7.977, 7.904, 13.865], [1.02, 9.432, 17.487], [0.892, 1.882, 20.817], [7.349, 4.776, 17.106], [9.964, 8.323, 17.612], [4.324, 4.393, 15.887]]}, "run_times": ["melt and quench of 2 cells with the learned potential PET-MAD, 64 runs (186 atoms): 3,165 to 6,610 s each on 4 vCPUs (AMD EPYC, Intel Xeon).", "r²SCAN relaxation, 128 runs (186 atoms): 113 to 1,153 s each on 16 vCPUs (AMD EPYC, Intel Xeon).", "HSE06 single point, 4 runs (186 atoms): 591 to 1,228 s each on 16 vCPUs (AMD EPYC, Intel Xeon)."]}